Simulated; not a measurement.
{"formula": "Sr2CoRhO6", "space_group": "C2/m", "property": "magnetic moments under pressure", "method": {"name": "r²SCAN+U (U = 2.3 eV on Co), from cells of slightly less and more volume with the shape and atoms relaxed, at 0 K", "program": "dft", "known_error": "In our tests of r²SCAN on three strongly magnetic metals, the net moment's fall with pressure was within 12% of the measured one in two of them, but three times too small in YFe₂, and in 29 crystals whose d ln m/d ln V was 1 or more, another meta-GGA found no magnetic order in half, and typically differed by a factor of two in the rest."}, "notes": ["The remaining notes are on the crystal's structure and ground state.", "r²SCAN+U can choose the wrong magnetic order, or give one to a crystal that really has none."], "caution": "The crystal's structure or ground state is in some doubt; see the notes after the results.", "structure": {"cell": {"a": 7.637, "b": 7.976, "c": 5.455, "beta": 134.11}, "sites": [["Sr", "4g", 0, 0.249, 0], ["Co", "2c", 0, 0, 0.5], ["Rh", "2d", 0, 0.5, 0.5], ["O", "4h", 0, 0.256, 0.5], ["O", "4i", 0.2112, 0, 0.4324], ["O", "4i", 0.2894, 0, 0.0105]], "relaxed_in": "r²SCAN+U (U = 2.3 eV on Co)", "starting_structure": "a calculated one from the Alexandria database"}, "values": {"log_moment_slope_with_log_volume": 0.02, "hydrostatic_bulk_modulus_GPa": 161}, "ground_state": {"method": "r²SCAN+U", "program": "dft", "energy_above_hull_meV_per_atom": 0, "magnetic_order": "ferromagnetic", "kind_of_order_is_decided_in_this_method": false}, "notes_on_the_results": {"notes": ["With 2% less and more volume (steps of 0.02 in ln V), and the shape and atoms relaxed, in the same magnetic order, the pressure changes by +3.39 and −3.06 GPa, which is a bulk modulus of 161 GPa. Each 1% of volume changes a by 0.24%, b by 0.38% and c by 0.30%, and the angles too.", "The integral of the spin density's size, which is 0.61 μB per atom, changes by −0.04% when squeezed and by +0.04% when stretched, so d ln m/d ln V is 0.02. The net moment doesn't change.", "The remaining notes are on the crystal's structure and ground state.", "The crystal's relaxation began in space group P-1 with 10 atoms in the primitive cell, and ended within 0.03 Å of the higher symmetry of space group C2/m.", "The crystal comes out as a metal with its U, which suits insulators: a U favours moments, and an order of charges or orbitals that would open a gap can be missed.", "The ground state leaves out spin–orbit coupling, which is strong on Rh, and can change or remove the moments, and with them the order and any gap."]}, "run_times": {"this_property": ["r²SCAN+U relaxation in a fixed cell, 11 runs (10 atoms, 9×9×9 k-mesh, spin-polarised): from 46 s (2 steps) to 1.9 min (6 steps) on 16 vCPUs (AMD EPYC), summing to 14 min."]}}